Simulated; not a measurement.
{"conductor": "Rh (fcc)", "boundary": "Σ3 (112)[1-10] symmetric tilt boundary", "disorientation_deg": 60.0, "guest": "B", "series": ["The resistance that guests add to the Σ3 (112)[1-10] symmetric tilt boundary of Rh (fcc)", "The resistance that B adds to conductors' grain boundaries"], "method": "Landauer transmission at zero bias between two semi-infinite perfect crystals, from plane-wave PAW DFT in our DFT code, in r²SCAN, PBEsol and LAK (the meta-GGA of Lebeda, Aschebrock and Kümmel), all on one structure. The junction's potential comes from a slab of 63 atoms, with about 15 Å or more of each crystal, k-points that span 38 Å or more, a Gaussian smearing of 0.1 eV and no search for lower electronic states. Each crystal's potential comes from a bulk run of its own. The plane waves fade out smoothly around 450 eV in r²SCAN, 360 eV in PBEsol and 570 eV in LAK. The conductance per area, G, is averaged over the electrons' energies at 300 K, with the atoms at rest, and is summed over 1,245 inequivalent k-points in r²SCAN, which the program refined. With G₁ and G₂ the perfect crystals' ballistic conductances, the specific resistance is 1/G − (1/G₁ + 1/G₂)/2, a formula that takes the arriving electrons' directions to be randomised. 1 fΩ m² is 10⁻¹⁵ Ω m². Those sizes and methods are of the cell with 5.65 guests per nm². The clean boundary has the same cutoffs, in its own repeat.", "structure_found_by": "The clean boundary is flat, ordered and at 0 K. 2,551 trials on interatomic potentials, ranked by the learned potential PET-MAD, proposed its forms. r²SCAN relaxed the best in a periodic bicrystal, whose boundaries are about 13 Å apart, and this is the lowest that ended soundly, or the simplest that ties with it. It was then set between two perfect crystals at r²SCAN's lattice, which were held at the offset of that bicrystal's grains, and r²SCAN relaxed the 19 Å between them again, in a slab with about 7 Å or more of each. At 1.41 guests per nm², a learned potential proposed the guest's sites, r²SCAN relaxed 7 of them, and the lowest sound one was taken. Each denser cell starts from that site in a smaller repeat, with no new search, so it needn't be the lowest form at its coverage, and whether it would form wasn't calculated. Every cell was relaxed as a bicrystal with guests at one of its two boundaries, whose grains could part and slide, and then between perfect crystals as the clean one was. The guests are an ordered array, and not a random one. The dilute guest had no moment over 0.1 μB, so no cell has spin.", "tests": "On 15 ordered grain boundaries in 11 conductors, 25 Å of each crystal in the slab changed the resistance by at most 0.5%. Relaxing a region about 10 Å thicker around each of those boundaries changed its resistance by at most 2%. As a second code, SIESTA with TBtrans repeated 200 of our smaller ordered boundaries in PBEsol, on the same structures and by the same formula. Of those, 95 had a guest, and 183 were drawn at random. It gave no result on 2 more. Our DFT code's whole resistance differed from SIESTA's by a median 1.3%, and by at most 20%. In seven null tests, in which the guest was the host's own atom in a shaken supercell, the resistance came within 1.5% of the clean boundary's, and our margin for a real change is twice that. Without the refined run, what the guests add in the main method moved by a median 0.2% of the clean boundary's resistance, and by at most 3%, in 51 cells of 19 cases. A null test at copper's coherent twin was then 3.6% off, so without that run the margin is 7% at a boundary that reflects under a tenth.", "lab_check": "We found no usable measurement of what a known amount of an impurity adds to a boundary's resistance. On elemental metals' clean boundaries this method missed its lab check, as in earlier studies, since real polycrystals resisted up to several times as much.", "the_dilute_site": {"about": "In r²SCAN, PBEsol and RPBE, on r²SCAN's structures, scaled to each method's lattice, at a fixed length and at 0 K. A negative energy favours the boundary over the guest's lowest site in the bulk. In 20 tests, twice the area moved such an energy by about 0.04 eV on average (3 to 6% of the mean size), and by 0.2 eV at most. The lab check above isn't of these energies.", "sort": "an added atom", "distance_from_the_boundary's_plane_A": 0.47, "segregation_energy_eV": {"r²SCAN": -1.08, "PBEsol": -1.25, "RPBE": -0.95}}, "by_coverage": [{"guests_per_nm2": 1.41, "guests'_spacing_along_their_rows_and_between_those_A": [8.5, 8.3], "doubts": ["Some of these results are doubtful; see the notes after them."], "results": {"r²SCAN": {"specific_resistance_fOhm_m2": 0.363, "conductance_per_fOhm_m2": 1.257, "perfect_crystal's_ballistic_conductance_per_fOhm_m2": 2.31, "percent_of_channels_reflected": 45.6, "program's_estimate_of_the_k_sum's_error_in_the_conductance_percent": 0.7}, "PBEsol": {"specific_resistance_fOhm_m2": 0.376, "conductance_per_fOhm_m2": 1.232, "perfect_crystal's_ballistic_conductance_per_fOhm_m2": 2.29, "percent_of_channels_reflected": 46.3, "program's_estimate_of_the_k_sum's_error_in_the_conductance_percent": 0.7}, "LAK": {"specific_resistance_fOhm_m2": 0.346, "conductance_per_fOhm_m2": 1.291, "perfect_crystal's_ballistic_conductance_per_fOhm_m2": 2.33, "percent_of_channels_reflected": 44.7, "program's_estimate_of_the_k_sum's_error_in_the_conductance_percent": 0.7}}, "clean_boundary's_specific_resistance_fOhm_m2": {"r²SCAN": 0.368, "PBEsol": 0.385, "LAK": 0.347}, "added_resistance_fOhm_m2": {"r²SCAN": -0.005, "PBEsol": -0.009, "LAK": -0.001}, "added_as_percent_of_the_clean": {"r²SCAN": -1, "PBEsol": -2, "LAK": 0}, "agreement": "The change is within our margin of 3% in every method.", "in_r²SCAN": {"guest's_neighbours_within_1.25_times_its_shortest_bonds_A": {"Rh": [2.08, 2.1, 2.1, 2.22, 2.22, 2.31, 2.31]}, "widening_over_the_clean_boundary_A": 0.07, "grains'_slide_from_the_start_A": 0.0, "largest_change_in_a_distance_under_3.5_A_from_the_start_A": 0.02, "guest's_Bader_charge_e": 0.2}, "notes_on_the_results": {"doubts": ["In r²SCAN and PBEsol and LAK this cell or the clean one lacks the second, refined self-consistent run, so their difference is less sure."]}}, {"guests_per_nm2": 2.83, "guests'_spacing_along_their_rows_and_between_those_A": [5.4, 6.6], "doubts": ["Some of these results are doubtful; see the notes after them."], "results": {"r²SCAN": {"specific_resistance_fOhm_m2": 0.359, "conductance_per_fOhm_m2": 1.263, "perfect_crystal's_ballistic_conductance_per_fOhm_m2": 2.31, "percent_of_channels_reflected": 45.3, "program's_estimate_of_the_k_sum's_error_in_the_conductance_percent": 0.7}, "PBEsol": {"specific_resistance_fOhm_m2": 0.369, "conductance_per_fOhm_m2": 1.243, "perfect_crystal's_ballistic_conductance_per_fOhm_m2": 2.3, "percent_of_channels_reflected": 45.9, "program's_estimate_of_the_k_sum's_error_in_the_conductance_percent": 0.8}, "LAK": {"specific_resistance_fOhm_m2": 0.347, "conductance_per_fOhm_m2": 1.287, "perfect_crystal's_ballistic_conductance_per_fOhm_m2": 2.33, "percent_of_channels_reflected": 44.7, "program's_estimate_of_the_k_sum's_error_in_the_conductance_percent": 0.7}}, "clean_boundary's_specific_resistance_fOhm_m2": {"r²SCAN": 0.368, "PBEsol": 0.385, "LAK": 0.347}, "added_resistance_fOhm_m2": {"r²SCAN": -0.009, "PBEsol": -0.016, "LAK": 0.0}, "added_as_percent_of_the_clean": {"r²SCAN": -2, "PBEsol": -4, "LAK": 0}, "agreement": "The change is within our margin of 3% in some of the methods.", "in_r²SCAN": {"guest's_neighbours_within_1.25_times_its_shortest_bonds_A": {"Rh": [2.09, 2.11, 2.11, 2.22, 2.22, 2.31, 2.31]}, "widening_over_the_clean_boundary_A": 0.12, "grains'_slide_from_the_start_A": 0.02, "largest_change_in_a_distance_under_3.5_A_from_the_start_A": 0.13, "guest's_Bader_charge_e": 0.18}, "notes_on_the_results": {"doubts": ["In r²SCAN and PBEsol and LAK this cell or the clean one lacks the second, refined self-consistent run, so their difference is less sure."]}}, {"guests_per_nm2": 5.65, "guests'_spacing_along_their_rows_and_between_those_A": [2.7, 6.6], "doubts": ["Some of these results are doubtful; see the notes after them."], "results": {"r²SCAN": {"specific_resistance_fOhm_m2": 0.382, "conductance_per_fOhm_m2": 1.228, "perfect_crystal's_ballistic_conductance_per_fOhm_m2": 2.31, "percent_of_channels_reflected": 46.9, "program's_estimate_of_the_k_sum's_error_in_the_conductance_percent": 0.7}, "PBEsol": {"specific_resistance_fOhm_m2": 0.391, "conductance_per_fOhm_m2": 1.21, "perfect_crystal's_ballistic_conductance_per_fOhm_m2": 2.3, "percent_of_channels_reflected": 47.3, "program's_estimate_of_the_k_sum's_error_in_the_conductance_percent": 0.7}, "LAK": {"specific_resistance_fOhm_m2": 0.374, "conductance_per_fOhm_m2": 1.247, "perfect_crystal's_ballistic_conductance_per_fOhm_m2": 2.33, "percent_of_channels_reflected": 46.6, "program's_estimate_of_the_k_sum's_error_in_the_conductance_percent": 0.8}}, "clean_boundary's_specific_resistance_fOhm_m2": {"r²SCAN": 0.368, "PBEsol": 0.385, "LAK": 0.347}, "added_resistance_fOhm_m2": {"r²SCAN": 0.014, "PBEsol": 0.005, "LAK": 0.026}, "added_as_percent_of_the_clean": {"r²SCAN": 4, "PBEsol": 1, "LAK": 8}, "agreement": "The change is within our margin of 3% in some of the methods.", "in_r²SCAN": {"guest's_neighbours_within_1.25_times_its_shortest_bonds_A": {"Rh": [2.09, 2.13, 2.13, 2.23, 2.23, 2.29, 2.29]}, "widening_over_the_clean_boundary_A": 0.23, "grains'_slide_from_the_start_A": 0.02, "largest_change_in_a_distance_under_3.5_A_from_the_start_A": 0.14, "guest's_Bader_charge_e": 0.22}, "notes_on_the_results": {"doubts": ["The methods differ by more than twofold on what the guest adds, so its size is unsettled.", "In r²SCAN and PBEsol and LAK this cell or the clean one lacks the second, refined self-consistent run, so their difference is less sure."]}}], "the_boundary": {"about": "In r²SCAN, for the clean boundary in the periodic bicrystal. A bond joins atoms within 3.24 Å. An atom is disturbed if its neighbours lie, as a root mean square, over a tenth of the shortest bond from their places in either grain.", "lattice_constants_A": [3.801, 3.801, 3.801], "energy_J_m2": 0.969, "excess_volume_A3_per_A2": 0.21, "repeat's_area_A2": 17.7, "the_boundary's_plane_is": "a glide plane", "disturbed_atoms_per_nm2": 33.9, "net_bonds_missing_per_nm2": 22.6, "shortest_distances_A": {"bicrystal": {"Rh–Rh": 2.59}, "bulk": {"Rh–Rh": 2.69}}}, "structure_at_5.65_guests_per_nm2": {"guest's_place_among_the_atoms_between_counted_from_0": 12, "repeat_in_the_plane_A": [[2.6874, 0.0, 0.0], [0.0, 6.5829, 0.0]], "lower_crystal": {"fills_the_heights_below_A": 3.21, "vectors_A": [[-2.6874, 0.0, 0.0], [0.0, -6.5829, 0.0], [1.3437, -2.1943, 0.7758]], "atoms_A": [["Rh", 0.67, 3.838, 6.701]]}, "atoms_between_A": [["Rh", 0.67, 6.031, 3.615], ["Rh", 2.014, 3.835, 4.363], ["Rh", 0.671, 1.638, 5.147], ["Rh", 2.014, 6.034, 5.952], ["Rh", 0.671, 3.84, 6.679], ["Rh", 2.014, 1.646, 7.482], ["Rh", 0.671, 6.044, 8.28], ["Rh", 2.014, 3.835, 8.972], ["Rh", 0.671, 1.637, 9.815], ["Rh", 2.015, 6.072, 10.654], ["Rh", 0.671, 3.901, 11.24], ["Rh", 2.015, 1.669, 12.201], ["B", 0.671, 3.147, 13.191], ["Rh", 2.015, 5.006, 13.24], ["Rh", 0.671, 0.516, 14.162], ["Rh", 2.015, 2.745, 14.794], ["Rh", 0.671, 4.962, 15.658], ["Rh", 2.015, 0.583, 16.461], ["Rh", 0.671, 2.775, 17.234], ["Rh", 2.015, 4.955, 17.977], ["Rh", 0.671, 0.563, 18.772], ["Rh", 2.015, 2.76, 19.54], ["Rh", 0.671, 4.954, 20.316], ["Rh", 2.015, 0.562, 21.099], ["Rh", 0.671, 2.761, 21.857]], "upper_crystal": {"fills_the_heights_above_A": 22.258, "vectors_A": [[2.6874, 0.0, 0.0], [0.0, 6.5829, 0.0], [-1.3437, 2.1943, 0.7758]], "atoms_A": [["Rh", 0.671, 0.569, 18.767]]}}, "run_times": ["r²SCAN relaxation between two leads, in our DFT code, 2 runs (42 to 43 atoms): 49 to 131 s each on 16 vCPUs (AMD EPYC).", "r²SCAN relaxation of a bicrystal and its third vector, in our DFT code, 2 runs (128 to 129 atoms): 56 to 379 s each on 32 vCPUs (AMD EPYC 9755, Intel Xeon).", "r²SCAN relaxation between two leads, in our DFT code, 2 runs (85 to 169 atoms): 153 to 373 s each on 32 vCPUs (AMD EPYC, Intel Xeon).", "r²SCAN transmission in our DFT code, 2 runs (125 to 249 atoms): 114 to 371 s each on one H100.", "PBEsol transmission in our DFT code, 2 runs (125 to 249 atoms): 103 to 340 s each on one H100.", "LAK transmission in our DFT code, 2 runs (125 to 249 atoms): 129 to 354 s each on one H100.", "r²SCAN transmission in our DFT code, 2 runs (62 to 63 atoms): 545 to 1,641 s each on 16 vCPUs (Intel Xeon 6975P-C).", "PBEsol transmission in our DFT code, 2 runs (62 to 63 atoms): 543 to 1,982 s each on 16 vCPUs (AMD EPYC 9755, Intel Xeon 6975P-C).", "LAK transmission in our DFT code, 2 runs (62 to 63 atoms): 691 to 1,330 s each on 16 vCPUs (Intel Xeon 6975P-C).", "r²SCAN relaxation of a bicrystal and its third vector, in our DFT code, 4 runs (32 to 65 atoms): 22 to 127 s each on 16 vCPUs (Intel Xeon, Intel Xeon 6975P-C)."]}